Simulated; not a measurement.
{"subject": "Diffusion of C along the Σ7 (321)[-111] symmetric tilt boundary of W (bcc)", "series": ["Solutes and the host's own atoms diffusing along the Σ7 (321)[-111] symmetric tilt boundary of W (bcc), in which the moving element changes", "Diffusion of C along grain boundaries of W (bcc), in which the boundary changes", "Diffusion of C along the Σ7 (321)[-111] symmetric tilt boundary of metals, in which the host changes"], "method": "Plane-wave PAW r²SCAN, at a cutoff of 390 eV, with no spin–orbit coupling, zero-point energy, tunnelling or entropy. The periodic cell has 150 sites and one defect, 9.4 Å from its images. Its size is fixed, as are the atoms at its second boundary, 13.0 Å away. The perfect crystal's cell has 128 sites, and meshes that are about as dense. A learned potential proposed the defect's forms and the hops between them, some of several atoms at once, within about 4.5 Å of the boundary. An optimiser of ours then relaxed on r²SCAN's forces the forms that might be lowest, and the forms and saddles of the lowest routes, aiming at 0.03 eV/Å, on 4 k-points and with a Gaussian smearing of 0.25 eV. Those runs had no spin. Hops in which atoms pass from site to site in a ring round the cell were left out. Each relaxed hop was traced from end to end, in steps that move no atom by more than about 1 Å, so a short one may have no points but its ends and its top. No frequencies were calculated. Each energy is a single point on 26 k-points, with a search for lower electronic states, extrapolated from a smearing of 0.15 eV. There the program solves a few k-points and interpolates to the rest, and the search's trials take a coarser mesh. The other methods are such single points on r²SCAN's deciding structures, on 26 k-points, scaled to their own volume of W: PBEsol (390 eV, lengths × 0.9952) and RPBE (390 eV, lengths × 1.0091). Lengths, charges and moments are r²SCAN's. A route is a chain of hops that carries C on without end, at least partly along the named direction, and its migration barrier is its highest point over that defect's lowest form. Each activation energy counts from the lowest state in its own cell, so where the boundary binds the mover it can have a higher one than the crystal and still carry more. An activation energy adds the cost of forming that defect from the lowest state of C in the same cell, with the host's atoms taken from or given to the perfect crystal. C was made to travel only as an interstitial.", "known_errors": "In random cases without a gap, a second search, twice as hard and on another potential, changed the easiest direction's value by 0.03 eV on average (2% of the mean value), and by over 0.1 eV in 4 of 32, and the other direction's by 0.02 eV on average (1% of the mean value), and by over 0.1 eV in 3 of 32. In tests, mostly of metals' grain boundaries, a new search in a cell of about twice the area changed the easiest direction's value by 0.15 eV on average (8% of the mean value), and by over 0.1 eV in 7 of 12, and the other direction's by 0.13 eV on average (6% of the mean value), and by over 0.1 eV in 3 of 11. One ordered boundary or interface at 0 K isn't a real one, which is more disordered and has many routes.", "lab_check": "This sort missed its lab check, of activation energies in metals. Differences between guests in one metal were off by 0.41 eV, or 148% of their measured size. Differences between metals' self-diffusion were off by 0.50 eV, or 54% of their measured size. Most guests' measurements are of the triple product, which includes segregation, and were compared with the route's top over the guest in the perfect crystal. The median of three of our higher-energy boundaries stood for a polycrystal. Each was taken in its easiest direction, though a real polycrystal needs the harder ones too.", "clean_boundary": {"method": "r²SCAN", "crystal": "bcc", "sigma": 7, "disorientation_deg": 38.21, "energy_J_m2": 2.531, "excess_volume_A": 0.29, "work_of_separation_J_m2": 5.1, "roomiest_hole_radius_A": 2.1, "roomiest_hole_radius_in_the_bulk_A": 1.77, "repeat_in_coincidence_cells": 1, "found_by": "A search of 3,081 trials on interatomic potentials, ranked by the learned PET-MAD, varied the grains' slide, the boundary's number of atoms and its repeat, at the crystal's composition. r²SCAN relaxed the lowest candidates, and this is the lowest of those that ended soundly, or the simplest that ties with it."}, "in_the_perfect_crystal": [{"defect": "C on a site", "searched": {"PET-MAD": {"starts": 5, "forms": 1}, "r²SCAN": {"forms": 1}}, "forms": [{"form": "A", "C": {"neighbours_A": {"W": [2.12, 2.14, 2.14, 2.14, 2.14]}, "next_atom_beyond_those_A": 3.44, "Voronoi_volume_A3": 13.2, "from_the_nearest_W_site_A": 1.32, "Bader_charge_e": -1.48}, "over_the_lowest_form_eV": {"r²SCAN": 0.0}}], "lowest_form_over_the_lowest_state_of_C_here_eV": {"r²SCAN": 1.44, "PBEsol": 1.27, "RPBE": 1.24}}, {"defect": "C as an interstitial", "searched": {"PET-MAD": {"starts": 18, "forms": 1, "paths": 8}, "r²SCAN": {"forms": 1, "paths": 1}}, "forms": [{"form": "A", "C": {"neighbours_A": {"W": [1.93, 1.93, 2.2, 2.2, 2.2, 2.2]}, "next_atom_beyond_those_A": 3.55, "Voronoi_volume_A3": 9.3, "Bader_charge_e": -1.72}, "over_the_lowest_form_eV": {"r²SCAN": 0.0}}], "lowest_form_over_the_lowest_state_of_C_here_eV": {"r²SCAN": 0.0, "PBEsol": 0.0, "RPBE": 0.0}, "main_hops": [{"hop": 1, "between_forms": ["A", "A"], "atoms_that_move_A": [["C", 1.58]], "C_at_the_top": {"neighbours_A": {"W": [1.98, 1.98, 1.98, 1.99]}, "next_atom_beyond_those_A": 2.84, "Voronoi_volume_A3": 10.2, "Bader_charge_e": -1.51}, "top_over_its_two_ends_eV": {"r²SCAN": [1.61, 1.61]}, "top_over_the_lowest_form_eV": {"r²SCAN": 1.61}}], "lowest_route_in_any_direction": {"hops_in_a_repeat": 2, "repeat_A": 3.17, "highest_hop": 1, "migration_barrier_eV": {"r²SCAN": 1.61, "PBEsol": 1.56, "RPBE": 1.48}}}], "at_the_boundary": [{"defect": "C on a site", "searched": {"PET-MAD": {"starts": 26, "forms": 10}, "r²SCAN": {"forms": 1}}, "forms": [{"form": "A", "C": {"height_A": 0.83, "neighbours_A": {"W": [2.16, 2.19, 2.19, 2.21, 2.29, 2.42]}, "next_atom_beyond_those_A": 3.3, "Voronoi_volume_A3": 12.7, "from_the_nearest_W_site_A": 1.57, "Bader_charge_e": -1.5}, "over_the_lowest_form_eV": {"r²SCAN": 0.0}}], "lowest_form_over_the_lowest_state_of_C_here_eV": {"r²SCAN": 1.61, "PBEsol": 1.54, "RPBE": 1.44}}, {"defect": "C as an interstitial", "searched": {"PET-MAD": {"starts": 130, "forms": 37, "paths": 370}, "r²SCAN": {"forms": 6, "paths": 10, "further_tops_looked_at": 13}}, "forms": [{"form": "A", "C": {"height_A": 0.53, "neighbours_A": {"W": [2.08, 2.11, 2.32, 2.38, 2.46, 2.47, 2.58]}, "next_atom_beyond_those_A": 3.1, "Voronoi_volume_A3": 11.9, "Bader_charge_e": -1.52}, "over_the_lowest_form_eV": {"r²SCAN": 0.0}}, {"form": "B", "C": {"height_A": 0.57, "neighbours_A": {"W": [2.05, 2.07, 2.08, 2.12]}, "next_atom_beyond_those_A": 2.46, "Voronoi_volume_A3": 11.7, "Bader_charge_e": -1.51}, "over_the_lowest_form_eV": {"r²SCAN": 0.35}}, {"form": "C", "C": {"height_A": 1.2, "neighbours_A": {"W": [2.0, 2.02, 2.12, 2.13, 2.16, 2.19]}, "next_atom_beyond_those_A": 3.45, "Voronoi_volume_A3": 9.4, "Bader_charge_e": -1.72}, "over_the_lowest_form_eV": {"r²SCAN": 0.65}}, {"form": "D", "C": {"height_A": 1.22, "neighbours_A": {"W": [1.97, 2.0, 2.15, 2.23, 2.44, 2.49]}, "next_atom_beyond_those_A": 3.54, "Voronoi_volume_A3": 11.3, "Bader_charge_e": -1.65}, "over_the_lowest_form_eV": {"r²SCAN": 0.77}}, {"form": "E", "C": {"height_A": 0.15, "neighbours_A": {"W": [1.96, 1.99, 2.2, 2.23, 2.26, 2.26]}, "next_atom_beyond_those_A": 2.88, "Voronoi_volume_A3": 9.9, "Bader_charge_e": -1.62}, "over_the_lowest_form_eV": {"r²SCAN": 1.16}}, {"form": "F", "C": {"height_A": 1.88, "neighbours_A": {"W": [1.97, 1.98, 2.17, 2.18, 2.19, 2.25]}, "next_atom_beyond_those_A": 3.49, "Voronoi_volume_A3": 9.6, "Bader_charge_e": -1.73}, "over_the_lowest_form_eV": {"r²SCAN": 1.48}}], "lowest_form_over_the_lowest_state_of_C_here_eV": {"r²SCAN": 0.0, "PBEsol": 0.0, "RPBE": 0.0}, "main_hops": [{"hop": 1, "between_forms": ["A", "A"], "atoms_that_move_A": [["C", 2.74]], "C_at_the_top": {"height_A": 0.64, "neighbours_A": {"W": [2.07, 2.1, 2.11, 2.13, 2.33]}, "next_atom_beyond_those_A": 2.71, "Voronoi_volume_A3": 11.7, "Bader_charge_e": -1.48}, "top_over_its_two_ends_eV": {"r²SCAN": [0.45, 0.45]}, "top_over_the_lowest_form_eV": {"r²SCAN": 0.45}}, {"hop": 2, "between_forms": ["F", "C"], "atoms_that_move_A": [["C", 1.59]], "C_at_the_top": {"height_A": 1.45, "neighbours_A": {"W": [1.97, 2.02, 2.03, 2.18, 2.43]}, "next_atom_beyond_those_A": 2.78, "Voronoi_volume_A3": 10.6, "Bader_charge_e": -1.52}, "top_over_its_two_ends_eV": {"r²SCAN": [0.96, 1.79]}, "top_over_the_lowest_form_eV": {"r²SCAN": 2.44}}, {"hop": 3, "between_forms": ["E", "C"], "atoms_that_move_A": [["C", 1.67]], "C_at_the_top": {"height_A": 0.52, "neighbours_A": {"W": [1.97, 1.99, 2.05, 2.06]}, "next_atom_beyond_those_A": 2.7, "Voronoi_volume_A3": 10.6, "Bader_charge_e": -1.46}, "top_over_its_two_ends_eV": {"r²SCAN": [1.47, 1.97]}, "top_over_the_lowest_form_eV": {"r²SCAN": 2.63}}, {"hop": 4, "between_forms": ["D", "F"], "atoms_that_move_A": [["C", 1.74]], "C_at_the_top": {"height_A": 1.56, "neighbours_A": {"W": [1.96, 2.01, 2.04, 2.05]}, "next_atom_beyond_those_A": 2.69, "Voronoi_volume_A3": 11.1, "Bader_charge_e": -1.52}, "top_over_its_two_ends_eV": {"r²SCAN": [1.87, 1.15]}, "top_over_the_lowest_form_eV": {"r²SCAN": 2.64}}, {"hop": 5, "between_forms": ["E", "B"], "atoms_that_move_A": [["C", 3.33]], "C_at_the_top": {"height_A": 0.39, "neighbours_A": {"W": [1.92, 1.96, 2.01, 2.14, 2.27]}, "next_atom_beyond_those_A": 2.88, "Voronoi_volume_A3": 10.6, "Bader_charge_e": -1.55}, "top_over_its_two_ends_eV": {"r²SCAN": [2.01, 2.81]}, "top_over_the_lowest_form_eV": {"r²SCAN": 3.16}}], "lowest_route_along_[-111]": {"hops_in_a_repeat": 1, "repeat_A": {"[-111]": 2.74, "[1-45]": 0.0}, "highest_hop": 1, "migration_barrier_eV": {"r²SCAN": 0.45, "PBEsol": 0.46, "RPBE": 0.39}}, "lowest_route_along_[1-45]": {"hops_in_a_repeat": 6, "repeat_A": {"[-111]": 1.83, "[1-45]": 6.85}, "highest_hop": 5, "migration_barrier_eV": {"r²SCAN": 3.16, "PBEsol": 3.18, "RPBE": 2.87}}}], "result": {"in the perfect crystal": {"carried_in_r²SCAN_by": "C as an interstitial", "activation_energy_eV": {"r²SCAN": 1.61, "PBEsol": 1.56, "RPBE": 1.48}}, "along [-111]": {"carried_in_r²SCAN_by": "C as an interstitial", "activation_energy_eV": {"r²SCAN": 0.45, "PBEsol": 0.46, "RPBE": 0.39}}, "along [1-45]": {"carried_in_r²SCAN_by": "C as an interstitial", "activation_energy_eV": {"r²SCAN": 3.16, "PBEsol": 3.18, "RPBE": 2.87}}, "segregation_energy_eV_negative_if_bound": {"r²SCAN": -2.29, "PBEsol": -2.25, "RPBE": -2.02}, "easiest_top_over_the_lowest_state_in_the_perfect_crystal_eV": {"r²SCAN": -1.85, "PBEsol": -1.79, "RPBE": -1.64}, "easiest_direction_less_the_perfect_crystal_eV": {"r²SCAN": -1.16, "PBEsol": -1.1, "RPBE": -1.09}, "agreement": "The methods agree on the sign. In r²SCAN, PBEsol and RPBE the activation energy is lower along the boundary. They span 0.07 eV, or 6% of the largest.", "with_the_segregation_energy_counted": {"about": "That difference plus the segregation energy is the change in the activation energy of the flux of C, while it's dilute and in equilibrium with the perfect crystal. A strongly bound one soon fills its sites, and then gains less.", "easiest_direction_less_the_perfect_crystal_eV": {"r²SCAN": -3.45, "PBEsol": -3.35, "RPBE": -3.12}, "agreement": "The methods agree on the sign. In r²SCAN, PBEsol and RPBE that flux has a lower activation energy along the boundary. They span 0.33 eV, or 10% of the largest."}, "log10_rates": {"about": "The common logarithm of (kT/h) exp(−E/kT), per second, with that activation energy as E. The prefactor is assumed, and entropies and correlation are left out, so it may be off by a few powers of ten.", "at_100_C": {"easiest direction": {"r²SCAN": 6.8, "PBEsol": 6.7, "RPBE": 7.6, "spread": 0.9}, "perfect crystal": {"r²SCAN": -8.9, "PBEsol": -8.2, "RPBE": -7.1, "spread": 1.8}}, "at_400_C": {"easiest direction": {"r²SCAN": 9.8, "PBEsol": 9.7, "RPBE": 10.2, "spread": 0.5}, "perfect crystal": {"r²SCAN": 1.1, "PBEsol": 1.5, "RPBE": 2.1, "spread": 1.0}}}}, "structures": {"of": "C as an interstitial, at the boundary, relaxed in r²SCAN", "cell_A": [[7.3185, 6.8458, 0.0], [-6.4037, 6.8458, 0.0], [0.0, 0.0, 25.9923]], "boundary_at_z_A": 13.0, "symbols": "W W W W W W W W W W W W W W W W W W W W W W W W W W W W W W W W W W W W W W W W W W W W W W W W W W W W W W W W W W W W W W W W W W W W W W W W W W W W W W W W W W W W W W W W W W W W W W W W W W W W W W W W W W W W W W W W W W W W W W W W W W W W W W W W W W W W W W W W W W W W W W W W W W W W W W C", "lowest_form_A": [[-3.21, 8.04, 0.61], [-1.44, 10.57, 1.1], [-2.21, 8.12, 24.26], [-2.31, 12.56, 25.34], [0.45, 1.2, 0.61], [2.22, 3.72, 1.1], [1.45, 1.27, 24.26], [1.35, 5.72, 25.34], [-0.47, 8.04, 0.61], [1.3, 10.57, 1.1], [0.53, 8.12, 24.26], [0.43, 12.56, 25.34], [2.28, 8.04, 0.61], [4.05, 10.57, 1.1], [3.28, 8.12, 24.26], [3.18, 12.56, 25.34], [5.02, 8.04, 0.61], [6.79, 10.57, 1.1], [6.02, 8.12, 24.26], [5.92, 12.56, 25.34], [-2.31, 12.94, 2.15], [-2.3, 8.59, 3.01], [-3.23, 11.0, 3.77], [-4.14, 13.45, 4.67], [-1.39, 9.06, 5.51], [-2.3, 11.5, 6.33], [-2.29, 7.11, 7.19], [-3.18, 9.54, 8.05], [-4.12, 11.99, 8.83], [-1.35, 7.61, 9.73], [-2.22, 10.01, 10.69], [-3.22, 12.46, 11.23], [-3.13, 7.98, 12.32], [-2.3, 12.46, 13.6], [-4.07, 9.92, 14.12], [-3.19, 7.58, 15.16], [-3.21, 11.94, 16.02], [-2.27, 9.52, 16.78], [-1.36, 7.08, 17.68], [-4.1, 11.47, 18.52], [-3.18, 9.04, 19.34], [-3.19, 13.43, 20.2], [-2.27, 11.0, 21.08], [-1.34, 8.57, 21.85], [-4.11, 12.94, 22.74], [-3.22, 10.54, 23.71], [1.34, 6.09, 2.15], [1.36, 1.74, 3.01], [0.43, 4.15, 3.77], [-0.48, 6.6, 4.67], [2.27, 2.21, 5.51], [1.36, 4.65, 6.33], [1.37, 0.26, 7.19], [0.46, 2.7, 8.06], [-0.47, 5.13, 8.84], [2.31, 0.76, 9.73], [1.48, 3.17, 10.59], [0.42, 5.58, 11.24], [0.54, 1.22, 12.35], [1.35, 5.58, 13.6], [-0.48, 3.13, 14.22], [0.45, 0.75, 15.16], [0.45, 5.1, 16.03], [1.38, 2.68, 16.8], [2.3, 0.24, 17.68], [-0.44, 4.63, 18.54], [0.48, 2.2, 19.35], [0.47, 6.59, 20.2], [1.39, 4.15, 21.08], [2.32, 1.72, 21.85], [-0.45, 6.09, 22.74], [0.44, 3.7, 23.71], [0.43, 12.94, 2.15], [0.44, 8.59, 3.01], [-0.48, 11.0, 3.78], [-1.4, 13.45, 4.67], [1.36, 9.06, 5.52], [0.44, 11.5, 6.33], [0.45, 7.11, 7.19], [-0.45, 9.55, 8.07], [-1.37, 11.98, 8.84], [1.39, 7.62, 9.73], [0.5, 10.01, 10.71], [-0.5, 12.45, 11.26], [-0.4, 7.97, 12.34], [0.45, 12.49, 13.61], [-1.34, 9.95, 14.11], [-0.45, 7.58, 15.15], [-0.46, 11.94, 16.01], [0.47, 9.53, 16.78], [1.39, 7.08, 17.68], [-1.36, 11.47, 18.52], [-0.44, 9.04, 19.34], [-0.44, 13.43, 20.2], [0.47, 10.99, 21.08], [1.4, 8.57, 21.85], [-1.36, 12.94, 22.74], [-0.47, 10.54, 23.71], [3.17, 12.94, 2.15], [3.19, 8.59, 3.02], [2.26, 11.0, 3.78], [1.35, 13.45, 4.67], [4.1, 9.06, 5.52], [3.19, 11.5, 6.34], [3.2, 7.11, 7.2], [2.29, 9.55, 8.08], [1.37, 11.98, 8.85], [4.14, 7.62, 9.74], [3.25, 10.01, 10.72], [2.23, 12.44, 11.26], [2.33, 7.96, 12.35], [3.19, 12.49, 13.61], [1.4, 9.96, 14.12], [2.28, 7.58, 15.14], [2.28, 11.94, 16.02], [3.2, 9.53, 16.79], [4.13, 7.07, 17.68], [1.39, 11.47, 18.52], [2.3, 9.04, 19.34], [2.3, 13.43, 20.2], [3.21, 10.99, 21.08], [4.14, 8.57, 21.86], [1.38, 12.94, 22.74], [2.27, 10.54, 23.71], [5.92, 12.94, 2.15], [5.93, 8.59, 3.02], [5.01, 11.0, 3.78], [4.09, 13.45, 4.67], [6.84, 9.06, 5.51], [5.93, 11.49, 6.33], [5.94, 7.11, 7.2], [5.03, 9.55, 8.08], [4.11, 11.97, 8.85], [6.88, 7.62, 9.73], [5.99, 10.01, 10.75], [4.97, 12.45, 11.26], [5.08, 7.98, 12.37], [5.91, 12.48, 13.62], [4.14, 9.96, 14.13], [5.03, 7.58, 15.17], [5.02, 11.94, 16.04], [5.94, 9.52, 16.83], [6.87, 7.08, 17.68], [4.13, 11.48, 18.53], [5.05, 9.04, 19.35], [5.05, 13.44, 20.2], [5.96, 10.99, 21.08], [6.89, 8.57, 21.86], [4.12, 12.94, 22.74], [5.02, 10.55, 23.71], [0.57, 3.54, 12.46]], "top_of_the_easiest_route_A": [[-3.21, 8.04, 0.61], [-1.44, 10.57, 1.1], [-2.21, 8.12, 24.26], [-2.31, 12.56, 25.34], [0.45, 1.2, 0.61], [2.22, 3.72, 1.1], [1.45, 1.27, 24.26], [1.35, 5.72, 25.34], [-0.47, 8.04, 0.61], [1.3, 10.57, 1.1], [0.53, 8.12, 24.26], [0.43, 12.56, 25.34], [2.28, 8.04, 0.61], [4.05, 10.57, 1.1], [3.28, 8.12, 24.26], [3.18, 12.56, 25.34], [5.02, 8.04, 0.61], [6.79, 10.57, 1.1], [6.02, 8.12, 24.26], [5.92, 12.56, 25.34], [-2.32, 12.94, 2.15], [-2.31, 8.58, 3.02], [-3.23, 11.0, 3.78], [-4.15, 13.45, 4.67], [-1.4, 9.06, 5.51], [-2.31, 11.49, 6.33], [-2.31, 7.1, 7.19], [-3.21, 9.54, 8.06], [-4.14, 11.98, 8.84], [-1.38, 7.62, 9.73], [-2.26, 10.0, 10.71], [-3.27, 12.44, 11.25], [-3.16, 8.0, 12.35], [-2.31, 12.47, 13.6], [-4.07, 9.94, 14.13], [-3.2, 7.6, 15.18], [-3.2, 11.95, 16.02], [-2.27, 9.54, 16.79], [-1.34, 7.09, 17.69], [-4.1, 11.48, 18.52], [-3.18, 9.05, 19.34], [-3.18, 13.44, 20.2], [-2.27, 11.0, 21.08], [-1.34, 8.57, 21.86], [-4.11, 12.94, 22.74], [-3.21, 10.55, 23.71], [1.34, 6.09, 2.15], [1.35, 1.74, 3.01], [0.43, 4.15, 3.77], [-0.49, 6.6, 4.67], [2.26, 2.21, 5.52], [1.35, 4.64, 6.33], [1.36, 0.25, 7.2], [0.45, 2.69, 8.08], [-0.48, 5.12, 8.82], [2.3, 0.75, 9.74], [1.44, 3.14, 10.68], [0.43, 5.67, 11.19], [0.52, 1.09, 12.34], [1.36, 5.59, 13.59], [-0.46, 3.1, 14.07], [0.48, 0.72, 15.17], [0.46, 5.11, 16.01], [1.38, 2.69, 16.78], [2.31, 0.24, 17.69], [-0.43, 4.63, 18.53], [0.48, 2.2, 19.34], [0.48, 6.59, 20.2], [1.39, 4.15, 21.08], [2.32, 1.73, 21.85], [-0.45, 6.09, 22.74], [0.45, 3.7, 23.71], [0.42, 12.94, 2.15], [0.44, 8.59, 3.01], [-0.49, 11.0, 3.78], [-1.4, 13.44, 4.67], [1.34, 9.06, 5.51], [0.43, 11.49, 6.33], [0.44, 7.11, 7.18], [-0.48, 9.55, 8.07], [-1.39, 11.97, 8.85], [1.38, 7.64, 9.71], [0.49, 10.01, 10.7], [-0.52, 12.42, 11.26], [-0.41, 8.02, 12.35], [0.46, 12.46, 13.61], [-1.34, 9.97, 14.12], [-0.42, 7.63, 15.19], [-0.45, 11.95, 16.02], [0.48, 9.54, 16.79], [1.4, 7.09, 17.68], [-1.35, 11.48, 18.52], [-0.43, 9.05, 19.34], [-0.44, 13.44, 20.2], [0.48, 11.0, 21.08], [1.41, 8.57, 21.85], [-1.36, 12.94, 22.74], [-0.47, 10.55, 23.71], [3.17, 12.94, 2.15], [3.18, 8.58, 3.02], [2.25, 11.0, 3.77], [1.34, 13.44, 4.67], [4.09, 9.06, 5.51], [3.18, 11.49, 6.33], [3.18, 7.1, 7.19], [2.28, 9.54, 8.07], [1.36, 11.96, 8.85], [4.13, 7.61, 9.73], [3.25, 10.0, 10.71], [2.25, 12.42, 11.27], [2.34, 7.99, 12.33], [3.21, 12.48, 13.62], [1.42, 9.96, 14.12], [2.3, 7.58, 15.14], [2.3, 11.95, 16.03], [3.23, 9.53, 16.78], [4.14, 7.09, 17.67], [1.4, 11.48, 18.53], [2.32, 9.05, 19.34], [2.31, 13.44, 20.2], [3.22, 11.0, 21.08], [4.15, 8.57, 21.85], [1.38, 12.94, 22.74], [2.28, 10.55, 23.71], [5.91, 12.94, 2.15], [5.92, 8.58, 3.02], [5.0, 11.0, 3.77], [4.08, 13.44, 4.67], [6.84, 9.05, 5.51], [5.92, 11.48, 6.32], [5.93, 7.1, 7.2], [5.02, 9.54, 8.06], [4.11, 11.96, 8.85], [6.88, 7.58, 9.74], [6.01, 9.98, 10.74], [4.99, 12.44, 11.27], [5.05, 7.94, 12.34], [5.91, 12.63, 13.66], [4.13, 9.96, 14.15], [5.06, 7.59, 15.15], [5.04, 11.94, 16.04], [5.97, 9.53, 16.78], [6.89, 7.09, 17.68], [4.14, 11.48, 18.53], [5.06, 9.05, 19.34], [5.06, 13.44, 20.21], [5.97, 11.0, 21.08], [6.9, 8.57, 21.85], [4.13, 12.94, 22.74], [5.02, 10.55, 23.71], [-0.7, 4.34, 12.36]]}, "run_times": ["search for forms and paths on the learned potential PET-MAD, 15 runs (128 to 151 atoms): 2 to 2,294 s each on 8 vCPUs (AMD EPYC, Intel Xeon).", "search for forms and paths on the learned potential PET-MAD (151 atoms): 2,191 s on 16 vCPUs (Intel Xeon).", "force constants on the learned potential PET-MAD, from which DFT's optimiser starts, 9 runs (150 to 151 atoms): 31 to 105 s each on 8 vCPUs (AMD EPYC, Intel Xeon).", "r²SCAN relaxations of forms, paths and saddles in the DFT code, 11 runs (150 to 151 atoms): 13 to 111 s each on one H100.", "r²SCAN single point, with a search for lower electronic states, in the DFT code, 14 runs (129 to 151 atoms): 33 to 48 s each on one H100.", "PBEsol stresses of the perfect crystal, for its lattice, in the DFT code (1 atoms): 4 s on 16 vCPUs (AMD EPYC).", "PBEsol single point, with a search for lower electronic states, in the DFT code, 5 runs (150 to 151 atoms): 24 to 37 s each on one H100.", "RPBE stresses of the perfect crystal, for its lattice, in the DFT code (1 atoms): 5 s on 16 vCPUs (AMD EPYC).", "RPBE single point, with a search for lower electronic states, in the DFT code, 5 runs (150 to 151 atoms): 24 to 30 s each on one H100.", "r²SCAN relaxations of forms, paths and saddles in the DFT code, 3 runs (128 to 129 atoms): 178 to 253 s each on 8 vCPUs (AMD EPYC).", "r²SCAN single point, with a search for lower electronic states, in the DFT code, 2 runs (128 atoms): 259 to 277 s each on 16 vCPUs (AMD EPYC).", "PBEsol single point, with a search for lower electronic states, in the DFT code, 3 runs (128 to 129 atoms): 14 to 18 s each on one H200.", "RPBE single point, with a search for lower electronic states, in the DFT code, 3 runs (128 to 129 atoms): 14 to 17 s each on one H200.", "r²SCAN single point, with a search for lower electronic states, in the DFT code (129 atoms): 34 s on one H200.", "PBEsol single point, with a search for lower electronic states, in the DFT code (128 atoms): 101 s on 16 vCPUs (AMD EPYC).", "RPBE single point, with a search for lower electronic states, in the DFT code (128 atoms): 89 s on 16 vCPUs (AMD EPYC)."]}